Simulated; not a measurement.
{"formula": "Ba8PdAs2", "space_group": "C2/m", "property": "orbital make-up of the electronic states", "method": {"name": "r²SCAN, with Löwdin's projections of the states", "program": "our DFT code", "known_error": "In our tests on 61 crystals, our DFT code and VASP agreed within 0.05 eV on a centre and 1 point on a share nine times in ten, but another choice of orbitals often changes a share by 10 to 60% of itself, and typically moves a centre by 0.1 eV, or by 0.3 for an early metal's d and 0.7 for a metal's p."}, "notes": ["Our DFT code projects the states on free atoms' orbitals, made orthogonal by Löwdin's method, and our own script averages over energy, so counts and shares are approximate.", "A shell's centre is the mean energy of the middle 80% of its filled states, over all its element's atoms, and its marks are the means around their 10% and 90% points. Its count includes its share of the bonds, so a formally empty shell has one too.", "Energies are from the Fermi level, and states are counted down to −12 eV, or −17 for Ba 5p, As 4s and As 4p. A shell may have gaps between its marks, so its centre is a mean and needn't be a level. Weight in a distant band can pull a mark far out, and the centre too.", "Densities of states are of both spins, and are converged to about 5%, except beside narrow peaks and in dips. Those at the Fermi level are averaged over about 0.1 eV, so beside a steep edge they take in its tail.", "The rest of the states lies in shells that aren't named, such as most elements' outer s, or in no orbital, as between the atoms. Most metals' empty p shells aren't projected on, so their neighbours' counts and shares take in part of that weight.", "The empty d shell of Ba is projected on for the shares, and not for the counts.", "The d shell of Ba is wide enough to take in part of the neighbours' states, so its weight at the Fermi level can be too high.", "These states are calculated without spin–orbit coupling, which would split Ba 5p.", "The remaining notes are on the crystal's structure and ground state.", "r²SCAN can give a metal moments that are too large, or that the real one lacks, and can choose the wrong order."], "values": {"filled_shells": {"Ba 5p": {"electrons_per_atom": 6.0, "centre_eV": -14.6, "lower_mark_eV": -14.9, "upper_mark_eV": -14.4}, "Pd 4d": {"electrons_per_atom": 9.7, "centre_eV": -2.98, "lower_mark_eV": -3.1, "upper_mark_eV": -2.8}, "As 4s": {"electrons_per_atom": 1.9, "centre_eV": -10.04, "lower_mark_eV": -10.8, "upper_mark_eV": -9.5}, "As 4p": {"electrons_per_atom": 5.0, "centre_eV": -2.13, "lower_mark_eV": -2.7, "upper_mark_eV": -1.4}}, "states_at_the_fermi_level_per_eV_per_atom": 0.71, "mean_states_per_eV_per_atom_in_ranges_from_the_fermi_level": {"−1.5 to 0 eV": 0.49, "−0.3 to 0 eV": 0.51, "0 to 0.3 eV": 0.91, "0 to 1.5 eV": 1.29}, "shares_at_the_fermi_level_percent": {"Ba 5d": 71, "As 4p": 5, "Pd 4d": 1, "the rest": 23}, "states_at_the_fermi_level_per_eV_per_atom_of_its_element": {"Ba 5d": 0.7, "Pd 4d": 0.041, "As 4s": 0.016, "As 4p": 0.19}}, "structure": {"cell": {"a": 13.959, "b": 9.974, "c": 8.136, "beta": 107.74}, "sites": [["Ba", "4i", 0.1346, 0, 0.7447], ["Ba", "4i", 0.4346, 0, 0.2611], ["Ba", "8j", 0.1519, 0.2105, 0.2459], ["Pd", "2a", 0, 0, 0], ["As", "4i", 0.3045, 0, 0.5314]], "relaxed_in": "r²SCAN", "starting_structure": "a calculated one from the Alexandria database"}, "ground_state": {"method": "r²SCAN", "program": "our DFT code", "energy_above_hull_meV_per_atom": 70, "magnetic_order": "ferromagnetic", "kind_of_order_is_decided_in_this_method": false}, "notes_on_the_results": {"notes": ["Within 1.5 eV of the Fermi level the density of states, per eV and atom and averaged over about 0.1 eV, is highest (1.70) at +0.85 eV. Within 1.5 eV of the Fermi level it is lowest (0.045) at −1.40 eV."]}, "run_times": {"this_property": ["Our DFT code, r²SCAN single point with density of states, 4 runs (11 atoms, 5×5×5 k-mesh, 9×9×9 k-mesh for the density of states, spin-polarised): 3.8 to 9.0 min each on 16 vCPUs (AMD EPYC), summing to 27 min.", "Of these, the runs added for the analysis of the shells (methods run: r²SCAN) used 4.0 vCPU-hours.", "Of these, the runs added for the analysis of the Fermi level (methods run: r²SCAN) used 3.2 vCPU-hours.", "A calculation may also rest on runs that weren't added for it."]}}